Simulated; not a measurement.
{"formula": "InDyO3", "space_group": "Ia-3", "property": "random alloy", "of": {"alloy": "(In1-xDyx)2O3", "x": 0.5}, "method": {"name": "r²SCAN on a special quasirandom cell of 120 atoms, at 0 K and without the entropy of mixing; the gap is HSE06's without spin–orbit coupling, self-consistent on one k-point, plus what a dense mesh adds in the end members, and with degenerate band edges averaged", "program": "Our DFT code, and icet 4.0 for the arrangement", "known_error": "In our tests on six semiconductors with 4f electrons in the core, HSE06's gap was narrower than the measured one, mostly an edge of absorption, by 0.35 eV on average and by up to 0.6."}, "notes": ["Those differ slightly, which adds to the error of any difference between the runs, and can by itself fail a check.", "Real 4f levels can lie within the gap, and absorb light below it.", "The distances are means over each shared site's 6 nearest atoms.", "In is spread evenly over 2 kinds of site, though real atoms may prefer one.", "Dy is calculated as trivalent, with its 4f electrons held in the core, so their moment and levels are left out. Its PAW file is pslibrary's, regenerated with an added f projector that was set by agreement with VASP.", "Coordinates of k are in the reciprocal axes of the conventional cell."], "caution": "Some of these results are doubtful; see the notes after them.", "structure": {"cell": {"a": 10.388}, "sites": [[{"In": 0.5, "Dy": 0.5}, "8a", 0, 0, 0], [{"In": 0.5, "Dy": 0.5}, "24d", 0.2826, 0, 0.25], ["O", "48e", 0.0971, 0.1416, 0.6302]], "relaxed_in": "r²SCAN", "starting_structure": "one between the relaxed In2O3 and Dy2O3, both begun in the structure of In2O3, which is a measured one from the Crystallography Open Database"}, "values": {"band_gap_eV": 3.76, "band_gap_with_spin_orbit_eV": null, "gap_type": null, "bowing_at_this_x_eV": null, "end_members_gaps_in_this_structure_eV": {"In2O3": 2.6, "Dy2O3": 5.48}, "mixing_energy_meV_per_atom": 34.5, "interaction_parameter_eV_per_shared_site": 0.345, "formation_energy_eV_per_atom": -2.843, "density_g_per_cm3": 7.71, "volume_Å3_per_atom": 14.01, "volume_above_vegards_law_percent": 0.3, "mean_nearest_neighbour_distances_Å": {"In–O": 2.21, "Dy–O": 2.27}}, "ground_state": {"method": "r²SCAN", "program": "our DFT code", "energy_above_hull_meV_per_atom": 34}, "notes_on_the_results": {"notes": ["The valence top has only 39% of its weight near k = (0.13, 0, 0), unlike an end member's, so the gap counts as neither direct nor indirect. It may be narrower in a larger cell.", "The gap with spin–orbit coupling isn't given, since our DFT code can't add it with the PAW data that hold the 4f electrons of Dy in the core.", "The bowing has no value, since a band edge is unlike the end members'. Taken as they stand, the gaps would give 1.15 eV.", "These calculations leave false steps in volume: in our tests it was about 2% too large with Pr or Nd and 1 to 2% too small with Dy to Tm, against about 0.5% too large with La, Y or Lu. So the end members' difference in size, and the mixing energy that comes from it, can be far off where that difference is small.", "The structure is the supercell's average, in In2O3's symmetry, and the atoms lie up to 0.14 Å from its sites. A learned potential took the relaxation's first steps, and DFT finished it.", "The formation energy is relative to hcp Dy (with weak ferromagnetic 5d moments in r²SCAN; another order or stacking of that metal may lie slightly lower), tetragonal In and O₂ molecules.", "Another structure of this formula, one from the Materials Project in space group P6_3cm, lies 33 meV per atom below the crystal. That structure has a formation energy of −2.876 eV per atom and 14.0 Å³ per atom, and is listed with 30 atoms in its primitive cell. On its own mesh of k-points, that structure's gap is 2.6 eV in r²SCAN.", "Formation energies here have false steps from one lanthanide to the next. In our tests against measurement, and relative to La₂O₃, the sesquioxides in plain r²SCAN are bound too weakly by 0.4 eV for each Pr, 0.25 for Nd and 0.1 for Sm, and too strongly for Tb to Tm. The steps are smaller in alloys. These calculations overstate the lanthanides' contraction. In our r²SCAN tests against measured cells, insulators' volumes were typically 2% too large with Pr or Nd and 1 to 2% too small with Dy to Tm, against 0.5% too large with Y, La or Lu."]}, "run_times": {"this_property": ["The learned potential PET-MAD, first guess at the structure, which DFT may not use (40 atoms): 16 s on 4 vCPUs (Intel Xeon).", "Our DFT code, r²SCAN single point, 4 runs (40 atoms): from 15 s (3×3×3 k-mesh, spin-polarised) to 25 s (5×5×5 k-mesh) on 4 vCPUs, summing to 74 s.", "Our DFT code, r²SCAN single point, 3 runs (40 atoms): from 8 s (4×4×4 k-mesh) to 13 s (3×3×3 k-mesh, spin-polarised) on 16 vCPUs (AMD EPYC), summing to 32 s.", "Our DFT code, r²SCAN relaxation (40 atoms, 3×3×3 k-mesh, 4 steps): 12 s on 4 vCPUs (Intel Xeon 6975P-C).", "Our DFT code, r²SCAN relaxation, 4 runs: from 8 s (40 atoms, 3×3×3 k-mesh, 2 steps) to 91 s (120 atoms, 2×2×2 k-mesh, 4 steps) on 16 vCPUs (AMD EPYC), summing to 2.0 min.", "Our DFT code, r²SCAN single point with band energies, 2 runs (40 atoms, 3×3×3 k-mesh): 9 s (bands at 2 k-points) and 29 s (bands at 25 k-points) on 4 vCPUs.", "Our DFT code, r²SCAN single point with band energies, 3 runs: from 11 s (40 atoms, 3×3×3 k-mesh, bands at 12 k-points) to 2.0 min (120 atoms, 1 k-point, bands at 16 k-points) on 16 vCPUs, summing to 2.5 min.", "The learned potential PET-OMat, first guess at the structure, which DFT may not use (40 atoms): 16 s on 4 vCPUs (AMD EPYC).", "The learned potential PET-OMat, relaxations of the shaken end members, with the choice of their supercell (120 atoms): 58 s on 4 vCPUs (AMD EPYC).", "Our DFT code, HSE06 single point with band energies (40 atoms, 3×3×3 k-mesh, bands at 3 k-points): 89 s on 32 vCPUs (Intel Xeon).", "Our DFT code, HSE06 single point with band energies (40 atoms, 3 k-points, bands at 3 k-points): 3.1 min on 16 vCPUs (Intel Xeon).", "Our DFT code, HSE06 single point with band energies, 2 runs (40 atoms, bands at 3 k-points): 4.0 min (2×2×2 k-mesh) and 7.3 min (3 k-points) on 16 vCPUs (Intel Xeon).", "icet and the learned potential PET-OMat, search for a special quasirandom structure, and its relaxation to start DFT from (120 atoms): 67 s on 4 vCPUs (AMD EPYC).", "Our DFT code, HSE06 single point with unfolded bands, 2 runs (120 atoms, 1 k-point): 13 min (bands at 1 k-point) and 27 min (bands at 2 k-points) on 16 vCPUs.", "Together these used 17 vCPU-hours.", "Its runs, timed or not, include those on its pure end members."]}}